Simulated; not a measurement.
{"formula": "Ca2BiGaO6", "space_group": "P2_1/c", "property": "band gap under pressure", "method": {"name": "r²SCAN, from cells of slightly less and more volume with the shape and atoms relaxed, at 0 K", "program": "dft", "known_error": "In our tests of r²SCAN on nine mostly stiff crystals without moments, the gap's dE/d ln V was on average 1.0 eV from the measured one and its dE/dP 7 meV per GPa, though a soft crystal's error per GPa can be many times that."}, "notes": ["The slopes leave out spin–orbit coupling, which can change them.", "The remaining notes are on the crystal's structure and ground state.", "The gap in r²SCAN is typically 20 to 30% too narrow, by our tests."], "structure": {"cell": {"a": 5.487, "b": 5.65, "c": 9.539, "beta": 124.71}, "sites": [["Ca", "4e", 0.2663, 0.0554, 0.7512], ["Bi", "2a", 0, 0, 0], ["Ga", "2d", 0.5, 0, 0.5], ["O", "4e", 0.1553, 0.0369, 0.2575], ["O", "4e", 0.2585, 0.6955, 0.0529], ["O", "4e", 0.3626, 0.2083, 0.0536]], "relaxed_in": "r²SCAN", "starting_structure": "a calculated one from the Alexandria database"}, "values": {"gap_slope_with_pressure_meV_per_GPa": 43.4, "gap_slope_with_log_volume_eV": -6.63, "least_direct_gap_slope_with_log_volume_eV": -7.19, "hydrostatic_bulk_modulus_GPa": 153}, "ground_state": {"method": "r²SCAN", "program": "dft", "energy_above_hull_meV_per_atom": 8, "band_gap_eV": 1.91, "band_gap_with_spin_orbit_eV": 1.93, "magnetic_order": "none"}, "notes_on_the_results": {"notes": ["With 2% less and more volume (steps of 0.02 in ln V), and the shape and atoms relaxed, the pressure changes by +3.20 and −2.92 GPa, which is a bulk modulus of 153 GPa. Each 1% of volume changes a by 0.35%, b by 0.29% and c by 0.36%, and the angles too.", "The r²SCAN gap changes by +136 meV when squeezed and by −129 meV when stretched, so dE/d ln V is −6.63 eV and dE/dP is 43.4 meV per GPa.", "The least direct gap changes by +147 meV when squeezed and by −141 meV when stretched, so its dE/d ln V is −7.19 eV and its dE/dP is 47.0 meV per GPa."]}, "run_times": {"this_property": ["r²SCAN relaxation in a fixed cell, 9 runs (20 atoms, 150 k-points): from 14 s to 22 s (both of those: 4 steps) on 16 vCPUs (AMD EPYC), summing to 2.5 min.", "r²SCAN single point with band energies, 3 runs (20 atoms, 36 k-points): from 7 s to 11 s (both of those: bands at 47 k-points) on 16 vCPUs (AMD EPYC), summing to 28 s.", "Together these used 47 vCPU-minutes."]}}